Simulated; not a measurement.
{"formula": "CuGa3As2Te2", "space_group": "P-4m2", "property": "doping limits", "method": {"name": "r²SCAN+rVV10 supercells of the charged native defects, at one k-point, corrected for their size, and set against HSE06's band edges", "program": "VASP 6.6.1, with our DFT code for the band edges and the permittivity, and pydefect 0.10.1 for the correction", "known_error": "Where two crystals' limits differed by 0.75 eV or more, the one with the lower value had reached the higher measured carrier density in 26 of 26 p-type pairs, mostly against three oxides, and 36 of 47 n-type ones, and in wide gaps the limits can be too hopeful by 0.7 eV or more."}, "notes": ["The limits are from vacancies of Cu, Ga, As and Te; interstitial Cu, Ga, As and Te; the antisites Te on As, Te on Cu, Te on Ga, As on Cu, As on Ga, Cu on Te, Cu on As, Ga on Te, Ga on Cu, As on Te, Cu on Ga and Ga on As. Net charges are in brackets, with any spin. With its electrons paired, each is taken at its usual charges, or, if it has none, at growing charges of both signs, up to one that is too great for it, and beyond 4 only as far as its ions' full charges lead. Unpaired electrons are tried where one of those states has a level for them. A listed state needn't be the defect's stable one anywhere in the gap, and at a high charge may include carriers that the host traps beside it. The supercell has 64 atoms, and its images lie 11.6 Å apart. There, at one mean-value k-point, away from Γ, VASP relaxed 102 defect structures with PBEsol, and then, with r²SCAN+rVV10, each defect's best at each charge that it held. A relaxation stops, often at its first step in the second functional, once it is predicted to gain under 4 meV more in the first or 8 meV in the second, and that gain is counted. One that runs out of steps may have up to 50 meV left. The size correction (after Kumagai and Oba) uses a static permittivity of 12.3 to 12.5 by axis, from our DFT code's perturbation theory with r²SCAN. That functional gives this crystal a direct gap of only 0.42 eV, so the permittivity is a rough one, from a coarse k-mesh that avoids the points of high symmetry.", "A limit is the Fermi level at which the first of these native defects costs nothing, and says nothing of whether a dopant dissolves or is shallow.", "The remaining notes are on the crystal's structure and ground state.", "r²SCAN+rVV10 puts Cu's and Ag's filled d levels too high, so such a compound's gap is typically 0.6 to 1.1 eV too narrow, and can close.", "With spin–orbit coupling a gap in r²SCAN+rVV10 is usually too narrow, so it needn't be nearer the real one than the gap without."], "caution": "Some of these results are doubtful; see the notes after them.", "structure": {"cell": {"a": 4.098, "c": 11.733}, "sites": [["Cu", "1a", 0, 0, 0], ["Ga", "1d", 0, 0, 0.5], ["Ga", "2f", 0.5, 0.5, 0.2653], ["As", "2g", 0, 0.5, 0.3822], ["Te", "2g", 0, 0.5, 0.8742]], "relaxed_in": "r²SCAN+rVV10", "starting_structure": "a calculated one, made by putting other elements into a structure from the Materials Project or the Crystallography Open Database and relaxing it with the learned potential PET-OMat"}, "values": {"host_band_gap_eV": 0.93, "p_type_limit_above_valence_band_eV": -0.4, "n_type_limit_below_conduction_band_eV": 0.41, "growth_for_these_limits": "the best for each doping"}, "ground_state": {"method": "r²SCAN+rVV10", "program": "our DFT code", "energy_above_hull_meV_per_atom": 16, "magnetic_order": "none"}, "notes_on_the_results": {"notes": ["Aligned by the mean electrostatic potential, HSE06's valence-band top lies 0.34 eV below r²SCAN+rVV10's, and its conduction-band bottom 0.20 eV above r²SCAN+rVV10's, whose gap is 0.40 eV with the supercell's settings. These values leave out spin–orbit coupling, which narrows the ground state's gap by 0.12 eV. The chemical potentials are bounded by the crystal's competing phases, calculated in our DFT code with r²SCAN+rVV10 at 0 K. Any lower form of its own formula is ignored. These energies put the crystal 16 meV per atom above its competing phases of other formulas, which is within the functional's error, so it is taken as level with them, which narrows the chemical potentials' range or fixes them.", "p-type limit: −0.40 eV, counted from the valence-band top into the gap, and so inside the band. Only with the Fermi level there would Ga on Cu (2+) cost nothing. This is with chemical potentials, counted from the elements at 0 K, of 0.00 eV for Cu, −0.88 eV for Ga, 0.00 eV for As and −0.20 eV for Te, in equilibrium with elemental As, elemental Cu, solid GaAs from the Materials Project and solid CuGaTe₂ from the Materials Project.", "In that growth, with the Fermi level at the valence-band top, the formation energies, in the order in which the donors would pin it, are 0.79 eV for Ga on Cu (2+), 0.45 eV for Te on As (+), 0.84 eV for interstitial Cu (+), 1.83 eV for As on Cu (2+), 4.15 eV for interstitial As (3+), 3.28 eV for interstitial As (2+, spin 1/2), 3.64 eV for Cu on As (2+), 3.72 eV for Te on Cu (2+, spin 1/2), 1.96 eV for Te on Ga (+), 2.17 eV for interstitial Ga (+), 2.26 eV for interstitial As (+), 2.74 eV for Te on Cu (+), 2.93 eV for Ga on Te (+), 3.24 eV for the As vacancy (+) and 3.41 eV for Cu on Te (+). Where a defect costs more at a greater charge, by these energies it never takes that charge with the Fermi level in the gap. Ga on Cu (2+) has 4 Te at 2.61 Å, where Cu had 4 Te at 2.53 Å.", "n-type limit: 0.41 eV, counted from the conduction-band bottom into the gap. With the Fermi level there, the Cu vacancy (−) and Cu on Ga (2−) cost nothing. This is with chemical potentials, counted from the elements at 0 K, of 0.00 eV for Cu, −0.87 eV for Ga, −0.01 eV for As and −0.20 eV for Te, in equilibrium with elemental Cu, solid GaAs from the Materials Project and solid CuGaTe₂ from the Materials Project.", "In that growth, with the Fermi level at the conduction-band bottom, the formation energies, in the order in which the acceptors would pin it, are −0.41 eV for the Cu vacancy (−), −0.83 eV for Cu on Ga (2−), −0.27 eV for As on Te (−), 0.08 eV for the Ga vacancy (3−), 1.71 eV for the As vacancy (3−), 1.51 eV for Ga on As (2−), 1.68 eV for the Te vacancy (2−), 3.47 eV for Cu on As (4−), 2.67 eV for Cu on As (3−, spin 1/2), 2.75 eV for Cu on Te (3−), 2.08 eV for Cu on As (2−), 2.62 eV for Cu on Te (2−, spin 1/2), 4.43 eV for interstitial As (3−), 1.84 eV for Ga on Te (−), 2.19 eV for Cu on Te (−) and 2.67 eV for interstitial As (−). Where a defect costs more at a greater charge, by these energies it never takes that charge with the Fermi level in the gap. Around the Cu vacancy (−), its 4 nearest Te (at first 2.53 Å away) move about 0.1 Å inwards.", "The Te vacancy (2+), the Te vacancy (+), the As vacancy (3+), the As vacancy (2+), interstitial Ga (3+), interstitial Ga (2+), Te on Cu (3+), Te on Ga (3+), Te on Ga (2+), As on Cu (4+), As on Cu (3+), As on Ga (2+), As on Ga (+), Cu on Te (3+), Cu on Te (2+), Cu on As (4+), Cu on As (3+), Ga on Te (3+), Ga on Te (2+), the Te vacancy (−) and the As vacancy (−) are left out, since each doesn't hold that charge here, and takes electrons from the valence band or from distant atoms. Interstitial Te (2−), interstitial Te (−), interstitial As (2−), Ga on Te (3−) and Ga on Te (2−) are left out, since each doesn't hold that charge here, and gives electrons to the conduction band or to distant atoms. Whether a defect holds a charge was tested only in PBEsol or r²SCAN, so a state that is left out might be held with the Fermi level between r²SCAN's band edge and HSE06's. The p-type limit lies beyond r²SCAN's own band edge, so such a state could pin the Fermi level sooner. A hole or an electron in a wide orbital that is made of a band's own states is taken to move with that band's edge from r²SCAN to HSE06. The formation energies above include that change, which is 0.67 eV for interstitial As (3+), 1.01 eV for Te on Cu (2+, spin 1/2), 0.67 eV for Cu on Te (+), 0.67 eV for Ga on Te (+), 0.40 eV for interstitial As (3−), 0.20 eV for Cu on Te (2−, spin 1/2), 0.40 eV for Cu on As (4−) and 0.20 eV for Cu on As (3−, spin 1/2)."]}, "run_times": {"this_property": ["Our DFT code, r²SCAN single point, 2 runs (8 atoms): 11 s (50 k-points) and 14 s (196 k-points) on 4 vCPUs (AMD EPYC).", "Our DFT code, r²SCAN single point with band energies, 3 runs (8 atoms): from 11 s (147 k-points, bands at 4 k-points) to 30 s (128 k-points, bands at 85 k-points) on 4 vCPUs (AMD EPYC), summing to 54 s.", "Our DFT code, HSE06 single point with band energies (8 atoms, 147 k-points, bands at 3 k-points): 2.0 min on 16 vCPUs (AMD EPYC).", "Our DFT code, HSE06 single point (8 atoms, 147 k-points): 60 s on 16 vCPUs (AMD EPYC).", "Our DFT code, r²SCAN DFPT permittivity and Born charges with their ground state (8 atoms, 50 k-points): 6.3 min on 4 vCPUs (AMD EPYC).", "Our DFT code, r²SCAN DFPT Γ-point phonons with their ground state (8 atoms, 50 k-points): 22 min on 4 vCPUs (AMD EPYC).", "pydefect, finite-size charge corrections, 133 runs: 2 to 4 s each on 4 vCPUs, summing to 5.5 min.", "Its runs, timed or not, include those on the perfect crystal, and any on an element, but not those behind its hull of competing phases."]}}